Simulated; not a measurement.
{"material": "A free film of monoclinic (P2₁/c) Hf0.5Zr0.5O2 with (-101) faces, 8 layers of cations thick, at its crystal's own lattice, with 1 × (HCl taken up) on each face of the cell", "series": ["A free film of monoclinic (P2₁/c) Hf0.5Zr0.5O2 with (-101) faces, 8 layers of cations thick, at its crystal's own lattice, with both faces ended alike. What changes is the ending.", "A free film of a compound in the phase monoclinic (P2₁/c) with (-101) faces, 8 layers of cations thick, at its crystal's own lattice, with 1 × (HCl taken up) on each face of the cell. What changes is the compound.", "A free film of Hf0.5Zr0.5O2 with faces that come from the fluorite cube's {110}, 8 layers of cations thick, at its crystal's own lattice, with 1 × (HCl taken up) on each face of the cell. What changes is the phase and its face.", "A free film of monoclinic (P2₁/c) Hf0.5Zr0.5O2 with (-101) faces, 8 layers of cations thick, at its crystal's own lattice, with n × (HCl taken up) on each face of the cell. What changes is the number n."], "method": "Plane-wave PAW DFT in VASP 6.6.1, with static nuclei and a 600 eV cutoff, on a neutral periodic film of Zr8Hf8O32Cl2H2 with 14 Å of vacuum and a dipole correction. It was cut from the crystal's r²SCAN+rVV10 structure (indexed on a cell of 5.107, 5.209 and 5.268 Å at 90.0°, 99.2° and 90.0°), with a face of 5.209 × 6.726 Å at 90.0°. Hf and Zr fill alternate planes, which cross the film. Energies are on a 2×1 k-mesh that is shifted off Γ. Levels are on a 2×2 one with Γ, which can miss a band's edge, and so are HSE06's energies, as differences from r²SCAN+rVV10's. One-shot HSE06 is HSE06's energy and levels on r²SCAN+rVV10's orbitals, without self-consistency. There is no vibrational energy, substrate or electrode. The learned potential PET-MAD, with an electrostatic term of ours, relaxed 580 arrangements of a face on 2 cuts of the crystal, with the inside held, and then 31 whole films. With its steps, r²SCAN+rVV10 relaxed 2 structures, and this is the lowest that keeps the phase. The others ended +0.04 eV from it. No larger cell was searched, and no other phase unless the film fell into it. Every atom was free, with no symmetry. The other functionals' values are single points on that structure and on its crystal's. By our own marks, a film keeps its phase if at most a twentieth of its middle layers' bonds break, as few are new, and as vectors they lie within 0.42 Å of the crystal's on average. A bond that moves by over 1.2 Å counts as broken.", "known_errors": ["We have no measured energy for this sort of ending.", "The crystals' ionisation energies in HSE06, one-shot or self-consistent, against 9 from photoemission on oxides and GaN: 7% off on average (our mark is 10%), and 3 are too large in size; the changes between them are 71% off (mark 50%), and 24 of 27 go the right way. This missed our marks.", "A search with twice the effort, from another seed, found a lower form, by over 0.02 J/m², in 3 of 34 films with an ending or moved ions that keep their phase. The largest gain was 0.09 J/m², or 8% of their mean surface energy.", "The records give the forms so found, but a film with no such start may have missed as much.", "With hydrogen on the faces, the levels depend on which of several nearly tied arrangements is lowest. In 33 of our first 94 watered films with several forms, those within 0.1 eV of each other differed by over 0.5 eV in the vacuum's step, and by up to 1.9 eV, or 30% of an ionisation energy.", "In PBEsol, Quantum ESPRESSO's energies for each area differ from VASP's by 1.1% on average, in 82 of our bare films.", "On average over the 306 of our bare Hf0.5Zr0.5O2 films that had both, one-shot HSE06 differs from self-consistent HSE06 by 0.2% in the energy for each area, +0.05 eV (+0.6%) in the ionisation energy and +0.13 eV (+2.4%) in the gap."], "thickness_at_the_crystal's_density_nm": 1.58, "r²SCAN+rVV10_phase": "Of the 78 bonds that its middle has as cut, it has broken 0, and it has made 0 new. As vectors they lie 0.06 Å from the crystal's. The coordination there is 6.7. So it keeps its phase.", "energies": {"about": "The film's energy over that of its crystal and the gases, for the area of its two faces, so it's their mean. The cell takes up 2 HCl, as free molecules at 0 K.", "surface_energy_J_per_m2": {"r²SCAN+rVV10": 0.67, "r²SCAN": 0.483, "PBEsol": 0.462, "LDA": 0.585, "one-shot HSE06": 0.379, "spread_as_percent_of_the_main_value": 43}, "the_compound's_usual_phase": "monoclinic (P2₁/c)", "the_film's_energy_over_that_phase's_crystal_and_the_gases_meV_per_cation": {"r²SCAN+rVV10": 183.2, "r²SCAN": 132.0, "PBEsol": 126.2, "LDA": 159.8, "one-shot HSE06": 103.6}, "coverage": "2.85 × (HCl taken up) per nm²", "energy_of_the_change_from_the_bare_film_eV": {"for": "each (HCl taken up)", "r²SCAN+rVV10": -2.309, "r²SCAN": -2.285, "PBEsol": -2.058, "LDA": -2.172, "one-shot HSE06": -2.263, "methods_agree_on_the_sign": "yes"}}, "r²SCAN+rVV10_stress": {"about": "The film's stress beyond its crystal's, as the mean of its two faces. It's positive where a face would shrink, and x is along the cell's first axis.", "surface_stress_N_per_m": {"xx": 0.69, "yy": 2.54, "xy": 0.01}}, "levels_eV": {"the_top's_vacuum_over_the_bottom's": {"r²SCAN+rVV10": -0.01, "r²SCAN": -0.01, "PBEsol": 0.0, "LDA": -0.01}, "about_the_edges": "Against the vacuum beside each face. The film's own edges are its last filled and first empty levels, wherever in the film they lie. The crystal's edges are those of the bulk, placed by the mean potential at the middle layers' cations, so they leave out surface states and confinement.", "the_film's_own_edges": {"r²SCAN+rVV10": {"top": {"ionisation_energy": 8.04, "electron_affinity": 3.8}, "bottom": {"ionisation_energy": 8.04, "electron_affinity": 3.81}, "gap": 4.23}, "one-shot HSE06": {"top": {"ionisation_energy": 8.74, "electron_affinity": 3.35}, "bottom": {"ionisation_energy": 8.74, "electron_affinity": 3.35}, "gap": 5.39}}, "the_crystal's_edges": {"r²SCAN+rVV10": {"top": {"ionisation_energy": 8.16, "electron_affinity": 3.89}, "bottom": {"ionisation_energy": 8.16, "electron_affinity": 3.9}, "gap": 4.27}, "one-shot HSE06": {"top": {"ionisation_energy": 8.89, "electron_affinity": 3.44}, "bottom": {"ionisation_energy": 8.9, "electron_affinity": 3.45}, "gap": 5.45}}, "change_in_the_crystal's_ionisation_energy_from_the_bare_film_as_the_faces'_mean": {"r²SCAN+rVV10": 1.46, "one-shot HSE06": 1.46, "methods_agree_on_the_sign": "yes"}}, "r²SCAN+rVV10_structure": {"about": "Coordinations are Hoppe's effective ones, with their weighted bond lengths. An anion's charge is Bader's, with its hydrogens'. A face's anions are those down to 1.2 Å under its outer layer of cations.", "space_group_within_0.05_A": "P2_1", "its_cut_leaves_two_like_faces": true, "the_crystal": {"coordination": 6.7, "bond_A": 2.134, "bader_charge_e": 2.66, "anions": ["4 O on 3 cations at 2.09 Å, -1.31 e", "4 O on 4 cations at 2.20 Å, -1.36 e"]}, "layers_of_cations_from_the_top": {"coordination": [5.7, 6.7, 6.7, 6.8, 6.8, 6.7, 6.7, 5.7], "bond_A": [2.138, 2.134, 2.135, 2.134, 2.134, 2.135, 2.134, 2.137], "bader_charge_e": [2.62, 2.67, 2.66, 2.66, 2.66, 2.66, 2.66, 2.62]}, "spacings_between_them_A": [1.869, 2.048, 1.979, 1.978, 1.978, 2.048, 1.87], "their_changes_from_the_crystal's_percent": [-5.1, 3.6, 0.4, 0.0, 0.4, 3.5, -5.1], "each_face's_anions_and_any_foreign_ones_inside": {"top": ["1 Cl on 1 cation at 2.41 Å, -0.66 e", "4 O on 3 cations at 2.10 Å, -1.30 e", "1 OH on 2 cations at 2.19 Å, -0.67 e"], "bottom": ["1 Cl on 1 cation at 2.41 Å, -0.66 e", "4 O on 3 cations at 2.10 Å, -1.30 e", "1 OH on 2 cations at 2.19 Å, -0.67 e"]}, "cell_A": [[5.209, 0.0, 0.0], [0.0, 6.726, 0.0], [0.0, 0.0, 33.2]], "fractional_positions": {"Cl": "0.9659 0.1670 0.7890; 0.4641 0.3523 0.2110", "H": "0.8109 0.7641 0.7657; 0.3109 0.7555 0.2343", "O": "0.8958 0.7899 0.7405; 0.7679 0.3849 0.7103; 0.2428 0.3322 0.7041; 0.1941 0.8899 0.6878; 0.6820 0.0576 0.6771; 0.7534 0.6466 0.6539; 0.2673 0.5782 0.6446; 0.3259 0.1553 0.6246; 0.8305 0.3223 0.6166; 0.7591 0.9062 0.5932; 0.2438 0.8374 0.5857; 0.1643 0.4150 0.5623; 0.6626 0.5834 0.5569; 0.7439 0.1639 0.5340; 0.2591 0.0935 0.5264; 0.3319 0.6793 0.5028; 0.8320 0.8397 0.4972; 0.7591 0.4256 0.4736; 0.2440 0.3551 0.4660; 0.1627 0.9357 0.4431; 0.6646 0.1042 0.4377; 0.7438 0.6819 0.4143; 0.2591 0.6130 0.4068; 0.3303 0.1970 0.3834; 0.8259 0.3643 0.3754; 0.7672 0.9414 0.3554; 0.2535 0.8727 0.3461; 0.1816 0.4619 0.3229; 0.6938 0.6295 0.3122; 0.7426 0.1874 0.2959; 0.2678 0.1345 0.2897; 0.3961 0.7296 0.2594", "Zr": "0.9733 0.1094 0.7175; 0.4601 0.8714 0.6421; 0.9595 0.6101 0.5967; 0.4597 0.3879 0.5215; 0.9596 0.1308 0.4785; 0.4595 0.9090 0.4033; 0.9600 0.6482 0.3579; 0.4730 0.4098 0.2825", "Hf": "0.0316 0.5950 0.6973; 0.5418 0.3483 0.6600; 0.0413 0.1288 0.5821; 0.5413 0.8715 0.5381; 0.0414 0.6475 0.4619; 0.5413 0.3905 0.4179; 0.0417 0.1713 0.3400; 0.5315 0.9245 0.3027"}}, "notes_on_the_results": {"doubts": ["The bare film that its change counts from lies on another cut of the crystal, so that change includes rearranging the film from one cut to the other."]}, "run_times": ["a crystal's r²SCAN+rVV10 relaxation in VASP, with steps from PET-MAD (12 atoms): 255 s on 16 vCPUs (AMD EPYC).", "a search of the faces with the learned potential PET-MAD, 6 runs (48 to 52 atoms): 130 to 491 s each on 16 vCPUs (AMD EPYC, Intel Xeon).", "a film's r²SCAN+rVV10 relaxation in VASP, with steps from PET-MAD, 8 runs (48 to 52 atoms): 394 to 1,293 s each on 16 vCPUs (AMD EPYC, Intel Xeon).", "relaxations with the learned potential PET-MAD, 2 runs (48 to 52 atoms): 35 to 52 s each on 8 vCPUs (AMD EPYC).", "a film's single points in VASP, in r²SCAN+rVV10, r²SCAN, PBEsol and the LDA, with Bader's charges by critic2, 2 runs (48 to 52 atoms): 437 to 700 s each on 16 vCPUs (Intel Xeon).", "a film's one-shot HSE06 single point in VASP, after one in r²SCAN+rVV10, 2 runs (48 to 52 atoms): 672 to 781 s each on 16 vCPUs (AMD EPYC, Intel Xeon).", "a crystal's single points in VASP, in r²SCAN+rVV10, r²SCAN, PBEsol and the LDA, with Bader's charges by critic2 (12 atoms): 119 s on 8 vCPUs (Intel Xeon).", "a crystal's one-shot HSE06 single point in VASP, after one in r²SCAN+rVV10, 2 runs (12 atoms): 100 to 210 s each on 8 vCPUs (AMD EPYC, Intel Xeon).", "a crystal's single points in VASP, in r²SCAN+rVV10, r²SCAN, PBEsol and the LDA, with Bader's charges by critic2 (12 atoms): 322 s on 16 vCPUs (AMD EPYC).", "a film's HSE06 single point in VASP, after one in r²SCAN+rVV10 (48 atoms): 4,838 s on 32 vCPUs (Intel Xeon).", "a crystal's HSE06 single point in VASP, after one in r²SCAN+rVV10 (12 atoms): 904 s on 16 vCPUs (AMD EPYC).", "a molecule's r²SCAN+rVV10 relaxation in VASP, and its single points in the other functionals (2 atoms): 239 s on 16 vCPUs (AMD EPYC)."]}